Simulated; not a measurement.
{"formula": "Rb2SnBr2Cl4", "space_group": "I4/mmm", "property": "Mössbauer parameters", "of": {"nucleus": "119Sn"}, "method": {"name": "r²SCAN+rVV10", "program": "dft", "known_error": "In our tests its isomer shifts missed 27 measured ones by 0.12 mm/s on average, and its splittings were typically a quarter off, and too large for tin(II)."}, "notes": ["The parameters are for atoms at rest. Velocities are for the γ ray of 23.87 keV. The splitting has the sign of eQVzz, for the excited level's tabulated quadrupole moment Q of −132 mb (Stone, IAEA, INDC(NDS)-0833, 2021).", "The isomer shift is against CaSnO₃ or SnO₂, from the density at the nucleus by a straight line that is fitted to the measured shifts of 27 sites. How well it ranks similar crystals hasn't been tested.", "Spin–orbit coupling is left out, which can move the gradients at and beside Sn. In our tests it moved some heavy elements' by next to nothing, and Bi's in Bi₂Se₃ by over half.", "The remaining notes are on the crystal's structure and ground state.", "The gap of a halide in r²SCAN+rVV10 is typically 25 to 35% too narrow, by our tests."], "values": {"sites": {"Sn": {"isomer_shift_mm_per_s": 0.78, "quadrupole_splitting_mm_per_s": 0.05, "Vzz_1e21_V_per_m2": -0.62, "asymmetry": 0, "Vzz_axis": "along c (towards a neighbouring Br)"}}}, "structure": {"cell": {"a": 7.228, "c": 10.226}, "sites": [["Rb", "4d", 0, 0.5, 0.25], ["Sn", "2a", 0, 0, 0], ["Br", "4e", 0, 0, 0.2538], ["Cl", "8h", 0.2399, 0.2399, 0]], "relaxed_in": "r²SCAN+rVV10", "starting_structure": "a calculated one from the Alexandria database"}, "ground_state": {"method": "r²SCAN+rVV10", "program": "dft", "energy_above_hull_meV_per_atom": 5, "magnetic_order": "none"}, "notes_on_the_results": {"notes": ["By Löwdin's projections, Sn's valence shell holds 1.08 s and 1.85 p electrons, of which the p orbital along the axis of Vzz holds 0.64 electrons, and the two across it 0.60 each on average. These counts move charge from anions to cations, so they compare only between sites with like neighbours, and to about 0.03 electron. In our tests an imbalance of under 0.2 electron followed the gradient poorly. In a few test crystals an s electron was worth about +3.6 mm/s of shift, and a p electron −0.4."]}, "run_times": {"this_property": ["r²SCAN+rVV10 single point with electric field gradients (9 atoms, 5×5×5 k-mesh): 19 s on 4 vCPUs (Intel Xeon).", "r²SCAN+rVV10 single point (9 atoms, 5×5×5 k-mesh): 24 s on 4 vCPUs (Intel Xeon).", "Together these used 2.9 vCPU-minutes."]}}